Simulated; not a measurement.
{"formula": "Ti3V3C", "space_group": "Fd-3m", "property": "electric field gradients and quadrupole couplings", "method": {"name": "r²SCAN", "program": "dft", "known_error": "In our tests on 74 crystals, none a known magnet or with a U, 83 quadrupole couplings lay typically 10% from the measured ones, but small ones can be far off, and in four salts with nearly degenerate d orbitals Fe's Mössbauer splittings were mostly 1.6 to 3 times too large."}, "notes": ["The gradients are for atoms at rest. Vzz is the tensor's principal value of largest size. A coupling is the size of eQVzz/h, for the isotope's tabulated quadrupole moment Q (Stone, IAEA, INDC(NDS)-0833, 2021). A site's number counts its element's sites in the structure's order.", "The gradients are those of the magnetic state, whose order, uneven filling of the orbitals or slight distortion can give a site a gradient or an asymmetry that the structure's symmetry forbids. Where it makes a site's atoms differ, the largest is given. An NQR line leaves out the hyperfine field of that order, which would split it.", "The remaining notes are on the crystal's structure and ground state.", "r²SCAN can give a metal moments that are too large, or that the real one lacks, and can choose the wrong order."], "caution": "Some of these results are doubtful; see the notes after them.", "values": {"sites": {"Ti": {"Vzz_1e21_V_per_m2": -6.26, "asymmetry": 0.15, "isotope": "49Ti", "quadrupole_coupling_size_MHz": 37.4, "highest_NQR_line_MHz": 7.99}, "V1": {"Vzz_1e21_V_per_m2": 4.96, "asymmetry": 0.0, "Vzz_axis": "along ⟨111⟩", "isotope": "51V", "quadrupole_coupling_size_MHz": 6.24, "highest_NQR_line_MHz": 1.34}, "V2": {"Vzz_1e21_V_per_m2": -1.25, "asymmetry": 0.0, "Vzz_axis": "along ⟨111⟩", "isotope": "51V", "quadrupole_coupling_size_MHz": 1.57, "highest_NQR_line_MHz": 0.337}, "C": {"Vzz_1e21_V_per_m2": -0.19, "asymmetry": 0.0}}}, "structure": {"origin_choice": 2, "cell": {"a": 11.544}, "sites": [["Ti", "48f", 0.4395, 0.125, 0.125], ["V", "16c", 0, 0, 0], ["V", "32e", 0.2068, 0.2068, 0.2068], ["C", "16d", 0.5, 0.5, 0.5]], "relaxed_in": "r²SCAN", "starting_structure": "a calculated one from the Alexandria database"}, "ground_state": {"method": "r²SCAN", "program": "dft", "energy_above_hull_meV_per_atom": 115, "magnetic_order": "ferromagnetic"}, "notes_on_the_results": {"notes": ["By Löwdin's projections, V1's d orbitals hold 4.06 electrons, and dxy + dx²−y² − (dxz + dyz)/2 − dz² is −0.16, with z along the axis of Vzz; V2's d orbitals hold 4.04 electrons, and dxy + dx²−y² − (dxz + dyz)/2 − dz² is +0.03, with z along the axis of Vzz. These counts move charge from anions to cations, so they compare only between sites with like neighbours, and to about 0.03 electron. A positive imbalance makes Vzz more positive, but uneven p orbitals, which aren't counted, often outweigh it.", "At Ti and C, a coarser mesh of k-points may change the gradient by up to a quarter, or by 0.04 × 10²¹ V/m² where it is small."]}, "run_times": {"this_property": ["r²SCAN single point with electric field gradients, 2 runs (28 atoms, spin-polarised): 31 s (5×5×5 k-mesh) and 76 s (7×7×7 k-mesh) on 16 vCPUs.", "r²SCAN single point (28 atoms, 6×6×6 k-mesh, spin-polarised): 62 s on 16 vCPUs (AMD EPYC).", "Together these used 45 vCPU-minutes."]}}